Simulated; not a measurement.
{"formula": "SnSe", "space_group": "R3m", "property": "refractive index and optical absorption", "method": {"name": "r²SCAN+rVV10 by independent particles, moved to HSE06's gap, without excitons, local fields, phonons or spin–orbit coupling", "program": "dft", "known_error": "In our test on PbTe, whose gap spin–orbit coupling nearly closes, this method falsely made it a solar cell of 28% efficiency."}, "notes": ["Coordinates of k are in the reciprocal axes of the conventional cell.", "The remaining notes are on the crystal's structure and ground state.", "With spin–orbit coupling a gap in r²SCAN+rVV10 is usually too narrow, so it needn't be nearer the real one than the gap without."], "caution": "Some of these results are doubtful; see the notes after them.", "structure": {"cell": {"a": 4.224, "c": 10.494}, "sites": [["Sn", "3a", 0, 0, 0], ["Se", "3a", 0, 0, 0.4836]], "relaxed_in": "r²SCAN+rVV10", "starting_structure": "a calculated one from the Alexandria database"}, "values": {"refractive_index_at_long_wavelengths": 7.06, "electronic_permittivity": 49.9, "refractive_index_at_589_nm": 5.23, "refractive_index_at_589_nm_by_polarisation": {"across c": 5.18, "along c": 5.33}, "birefringence_at_long_wavelengths": 0.155, "birefringence_at_589_nm": 0.157, "abbe_number": null, "onset_of_direct_absorption_at_1_per_μm_eV": 0.2, "onset_above_band_gap_eV": 0.01, "onset_of_direct_absorption_at_10_per_μm_eV": 0.58, "direct_absorption_at_589_nm_per_μm": 78, "efficiency_of_an_ideal_solar_cell_0.5_μm_thick_by_direct_absorption_percent": 1.2}, "measured": ["Measured on SnSe (Pnma): electronic permittivity 16 (single crystal, along c, 295 K, far-infrared reflectance).", "Measured on SnSe (Pnma): electronic permittivity 18 (single crystal, along b, 295 K, far-infrared reflectance).", "Measured on SnSe (Pnma): refractive index 3.595 (extrapolated to infinite wavelength).", "Measured on SnSe (orthorhombic distorted rock salt, Pnma): refractive index 3.9 (300 K).", "Measured on SnSe (Pnma): refractive index 3.8 (at 589 nm).", "Measured on SnSe (Pnma): refractive index 3.595 (long-wavelength limit, n infinity)."], "ground_state": {"method": "r²SCAN+rVV10", "program": "dft", "energy_above_hull_meV_per_atom": 40, "magnetic_order": "none"}, "notes_on_the_results": {"notes": ["Spin–orbit coupling takes much of HSE06's gap, so this spectrum, which lacks it, may be far from the real one.", "Every transition is moved up by 0.03 eV, which makes the least direct gap 0.20 eV, as in HSE06. That is also its band gap, to within 0.02 eV.", "The transition across r²SCAN+rVV10's least direct gap, at a point near k = (0.48, 0.05, 0.44), is allowed: its Kane energy 2|p|²/m is 2.91 eV, as a mean over polarisations (3.9 across c and 0.91 along c).", "Up to 7 eV, the mean ε₂, smoothed by 0.1 eV, has peaks of 21 at 0.3 eV and 39 at 2.3 eV.", "Light of 589 nm lies above the direct gap, so the index there is the real part of a complex one, which we haven't tested and which can change fast with the wavelength. The mean index doesn't rise from 656 nm to 486, where it is 5.75 and 4.09, so it has no Abbe number.", "Sunlight (AM1.5G) offers 69.0 mA/cm² above the band gap of 0.19 eV, of which a film 500 nm thick on a mirror, with no reflection at its front, absorbs 69.0. With only the radiative loss of a perfect absorber with that gap, a film's efficiency would be 1.2%.", "Spin–orbit coupling, which is left out, leaves little or no band gap, and may move the onsets too. A solar cell's efficiency could be far from this one.", "The onsets share the error of HSE06's gap. In our tests on 27 semiconductors to which it gave under 1 eV, HSE06 missed the measured gap by 0.2 eV on average.", "The remaining notes are on the crystal's structure and ground state.", "The crystal lies 40 meV per atom above another structure of this formula, one from the Materials Project in space group Pnma.", "In r²SCAN+rVV10, a gap as narrow as this crystal's is often half the real one, or less."]}, "run_times": {"this_property": ["HSE06 single point with band energies, 6 runs (2 atoms, 7×7×7 k-mesh): from 11 s to 16 s (both of those: bands at 15 k-points) on 16 vCPUs (AMD EPYC), summing to 83 s.", "r²SCAN+rVV10 single point with independent-particle optics (2 atoms, 9×9×9 k-mesh, 26 bands, k·p interpolation between the k-points): 18 s on 4 vCPUs (AMD EPYC).", "r²SCAN+rVV10 single point with independent-particle optics (2 atoms, 9×9×9 k-mesh, 1 k-point for the optics, 4 empty bands): 9 s on 4 vCPUs (AMD EPYC).", "Together these used 24 vCPU-minutes."]}}